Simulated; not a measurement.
{"formula": "RbC8", "space_group": "Fddd", "property": "sound speeds, the Debye temperature, and rough estimates of the thermal conductivity", "method": {"name": "Christoffel's equation for sound, starting from the crystal as relaxed in r²SCAN+D3", "program": "dft", "run_in": "r²SCAN+D3", "by_quantity": ["Debye temperature, longitudinal speed of sound, transverse speed of sound: r²SCAN+D3, from the elastic constants"], "in_general": "The elastic constants, from strained cells in the ground state's own method, give the speeds and the Debye temperature. Cahill's model gives the conductivity of a glass, and Slack's formula a rough one for the crystal, with no scattering calculated and the anharmonicity guessed from Poisson's ratio. In our test on 51 measured crystals, with r²SCAN's elastic constants, Slack's was typically off by a factor of 2.6, either way. The ground state's own program gives the stresses. Our own scripts fit the elastic constants to them, and apply the published formulas."}, "structure": {"origin_choice": 2, "cell": {"a": 4.945, "b": 8.565, "c": 22.397}, "sites": [["Rb", "8a", 0.125, 0.125, 0.125], ["C", "32h", 0.125, 0.2916, 0], ["C", "32h", 0.1249, 0.2917, 0.5013]], "relaxed_in": "r²SCAN+D3", "starting_structure": "a calculated one from the Alexandria database"}, "values": {"longitudinal_sound_speed_of_a_polycrystal_in_km/s": 9.04, "shear_sound_speed_of_a_polycrystal_in_km/s": 5.43, "Debye_mean_of_the_sound_speeds_in_km/s": 2.89, "highest_sound_speed_in_any_direction_in_km/s": 15.81, "lowest_sound_speed_in_any_direction_in_km/s": 1.31, "acoustic_impedance_of_a_polycrystal_in_MRayl": 23.0, "Debye_temperature_from_the_elastic_constants_in_K": 364, "least_lattice_thermal_conductivity_at_300_K_by_Cahill's_model_in_W/(m_K)": 1.42, "lattice_thermal_conductivity_at_300_K_by_Slack's_formula_in_W/(m_K)": null}, "notes_on_the_results": {"notes": ["Sound, from the elastic constants by the DFT code's r²SCAN+D3: in a polycrystal 9.04 km/s lengthwise and 5.43 in shear, from a bulk modulus of 108 GPa, a shear modulus of 74.9 GPa and a density of 2.54 g/cm³. Its acoustic impedance is 23.0 MRayl.", "The three waves' speeds in km/s are 15.81, 10.39 and 1.31 along a; 15.81, 10.39 and 1.45 along b; 4.59, 1.45 and 1.31 along c. Over all directions they range from 1.31 to 15.81.", "Debye temperature: 364 K, from a mean speed of 2.89 km/s, which is over the single crystal's directions and weights the slowest waves most.", "Cahill's model gives 1.42 W/(m K) at 300 K for the conductivity that its lattice would have as a glass, which is roughly the least that it could have.", "In r²SCAN+D3 it is a metal, whose electrons carry and scatter heat, so Slack's estimate is left out."]}, "run_times": {"this_calculation": ["r²SCAN+D3 relaxation in a fixed cell for the elastic constants, 6 runs (18 atoms, 14×14×14 k-mesh): from 2.7 min (5 steps) to 6.0 min (6 steps) on 16 vCPUs, summing to 27 min."]}}